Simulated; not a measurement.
{"series": "A film of tetragonal (P4mm) BaTiO₃ (001), 17 cation planes thick, ending in BaO, at the polar bulk's lattice, between two like electrodes, with Ca in place of all the outermost cations at the top face", "what_changes": "both electrodes", "about": "These values are gathered from the members' own records, and the series may have further members that aren't given here. A pair of members is compared in the methods that have both. The methods disagree on it if two put it in opposite orders, each by more than any stated margin, and it's otherwise too close to tell if one is within that margin. Signs are counted likewise. A percentage is null where the mean size is within the margin. Agreement between methods doesn't show that they're right.", "quantities": [{"quantity": "the electron barrier at the top electrode, with the polarisation pointing away from it, with HSE06's band edges, in eV", "methods_and_checks": ["Each is a shorted, periodic stack at 0 K, relaxed in r²SCAN+rVV10 in VASP from one domain, with interfaces that the learned potential PET-MAD proposed. The other methods are single points on that structure. The electrodes are strained onto the film, by amounts and in cells that can differ between members. An alloy is one ordered arrangement. A stack with an electrode of pure Fe, Co or Ni has collinear spin, and any other has no spin, even if it's magnetic. A barrier is the distance from the Fermi level to the film's band edge, extrapolated to its outermost cations along the straight line of the electrostatic potential at its middle's atoms, whose slope is the field. In a polar (001) fluorite that line is fitted with a tail from each face, which falls to 31% a plane, so its field is the one that the middle would have without the faces' distortions. The values with HSE06's edges are r²SCAN+rVV10's, moved by HSE06's shift of the edge in the film's bulk, so for one bulk their changes are r²SCAN+rVV10's own. These ideal interfaces miss our marks against measured ones, which are rough, oxidised and full of defects. Our 52 barriers with HSE06's edges are a mean of 0.6 eV (28%) off, counting three that we couldn't calculate as wholly wrong, and their changes between electrodes 0.47 eV (94%), with 71% of signs right. In GaN the Fermi level always came out too near the valence band, by up to 1.2 eV. In our own tests, HSE06 in the whole stack differed from its edges alone by a mean of 0.15 eV, and by up to 0.7 (25%). An electrode twice as thick moved two stacks' barriers by up to 0.07 eV (3%), and Quantum ESPRESSO matched VASP's PBEsol barriers to a mean of 0.01 eV (under 1%). Faces of nearly the same energy can have very different barriers, and the search can miss a lower one. Between HfO₂, Hf₀.₅Zr₀.₅O₂ and ZrO₂ on one electrode, beyond the usual shift between those films, 30% of the barriers differed by over 0.25 eV (14% of their mean), and the worst by 2.5 eV, which can reverse the change on switching. So such a difference may come from the face that was found, and not from the film or electrode."], "members": [{"member": "Pt(001)", "note": "Its cell has 16 Å², with an electrode strained by up to 1%. Polarised upwards: Its polarisation reversed. It has doubts on the k-mesh.", "HSE06's edges on r²SCAN+rVV10's line-up": 1.3}, {"member": "RuO₂-ended SrRuO₃(001)", "note": "Its cell has 16 Å², with an electrode strained by up to 1%. It has doubts on spin, carriers that may spill into the film in r²SCAN+rVV10 and a band edge that may pin a lower method.", "HSE06's edges on r²SCAN+rVV10's line-up": 1.45}]}, {"quantity": "the electron barrier at the top electrode, with the polarisation pointing away from it, in eV", "methods_and_checks": ["Each is a shorted, periodic stack at 0 K, relaxed in r²SCAN+rVV10 in VASP from one domain, with interfaces that the learned potential PET-MAD proposed. The other methods are single points on that structure. The electrodes are strained onto the film, by amounts and in cells that can differ between members. An alloy is one ordered arrangement. A stack with an electrode of pure Fe, Co or Ni has collinear spin, and any other has no spin, even if it's magnetic. A barrier is the distance from the Fermi level to the film's band edge, extrapolated to its outermost cations along the straight line of the electrostatic potential at its middle's atoms, whose slope is the field. In a polar (001) fluorite that line is fitted with a tail from each face, which falls to 31% a plane, so its field is the one that the middle would have without the faces' distortions. These ideal interfaces miss our marks against measured ones, which are rough, oxidised and full of defects. Our 52 barriers with HSE06's edges are a mean of 0.6 eV (28%) off, counting three that we couldn't calculate as wholly wrong, and their changes between electrodes 0.47 eV (94%), with 71% of signs right. In GaN the Fermi level always came out too near the valence band, by up to 1.2 eV. In our own tests, HSE06 in the whole stack differed from its edges alone by a mean of 0.15 eV, and by up to 0.7 (25%). An electrode twice as thick moved two stacks' barriers by up to 0.07 eV (3%), and Quantum ESPRESSO matched VASP's PBEsol barriers to a mean of 0.01 eV (under 1%). Faces of nearly the same energy can have very different barriers, and the search can miss a lower one. Between HfO₂, Hf₀.₅Zr₀.₅O₂ and ZrO₂ on one electrode, beyond the usual shift between those films, 30% of the barriers differed by over 0.25 eV (14% of their mean), and the worst by 2.5 eV, which can reverse the change on switching. So such a difference may come from the face that was found, and not from the film or electrode."], "members": [{"member": "Pt(001)", "note": "Its cell has 16 Å², with an electrode strained by up to 1%. Polarised upwards: Its polarisation reversed. It has doubts on the k-mesh.", "r²SCAN+rVV10": 0.91, "PBEsol": 0.76, "LDA": 0.71, "RPBE": 0.8, "TASK": 1.12}, {"member": "RuO₂-ended SrRuO₃(001)", "note": "Its cell has 16 Å², with an electrode strained by up to 1%. It has doubts on spin, carriers that may spill into the film in r²SCAN+rVV10 and a band edge that may pin a lower method.", "r²SCAN+rVV10": 1.06, "PBEsol": 0.79, "LDA": 0.75, "RPBE": 0.86, "TASK": 1.3}], "agreement": {"margin": 0.05, "all methods": {"on_each_member's_sign": {"agree": 2, "disagree": 0}, "on_each_pair's_order": {"agree": 0, "disagree": 0, "too_close_to_tell": 1}}, "PBEsol against r²SCAN+rVV10": {"on_each_member's_sign": {"agree": 2, "disagree": 0}, "on_each_pair's_order": {"agree": 0, "disagree": 0, "too_close_to_tell": 1}, "mean_difference": -0.21, "mean_absolute_difference_as_percent_of_the_mean_size": 21.3, "mean_absolute_difference_in_changes_between_members_as_percent_of_their_mean_size": 80.0}, "LDA against r²SCAN+rVV10": {"on_each_member's_sign": {"agree": 2, "disagree": 0}, "on_each_pair's_order": {"agree": 0, "disagree": 0, "too_close_to_tell": 1}, "mean_difference": -0.255, "mean_absolute_difference_as_percent_of_the_mean_size": 25.9, "mean_absolute_difference_in_changes_between_members_as_percent_of_their_mean_size": 73.3}, "RPBE against r²SCAN+rVV10": {"on_each_member's_sign": {"agree": 2, "disagree": 0}, "on_each_pair's_order": {"agree": 1, "disagree": 0}, "mean_difference": -0.155, "mean_absolute_difference_as_percent_of_the_mean_size": 15.7, "mean_absolute_difference_in_changes_between_members_as_percent_of_their_mean_size": 60.0}, "TASK against r²SCAN+rVV10": {"on_each_member's_sign": {"agree": 2, "disagree": 0}, "on_each_pair's_order": {"agree": 1, "disagree": 0}, "mean_difference": 0.225, "mean_absolute_difference_as_percent_of_the_mean_size": 22.8, "mean_absolute_difference_in_changes_between_members_as_percent_of_their_mean_size": 20.0}}}, {"quantity": "the upward polarisation in the film's middle, as a share of the bulk's at the same strain, after relaxing from the upward state", "methods_and_checks": ["Each is a shorted, periodic stack at 0 K, relaxed in r²SCAN+rVV10 in VASP from one domain, with interfaces that the learned potential PET-MAD proposed. The other methods are single points on that structure. The electrodes are strained onto the film, by amounts and in cells that can differ between members. An alloy is one ordered arrangement. A stack with an electrode of pure Fe, Co or Ni has collinear spin, and any other has no spin, even if it's magnetic. The barriers' changes on switching also miss our mark. Eight are a mean of 0.7 eV (130%) from measured ones, which is worse than guessing no change. SrRuO₃'s screening length on BaTiO₃ is 2.1 and 3.4 times two measured ones. An electrode twice as thick moved two stacks' changes by 0.05 eV (14 and 10%). Faces of nearly the same energy can have very different barriers, and the search can miss a lower one. Between HfO₂, Hf₀.₅Zr₀.₅O₂ and ZrO₂ on one electrode, beyond the usual shift between those films, 30% of the barriers differed by over 0.25 eV (14% of their mean), and the worst by 2.5 eV, which can reverse the change on switching. So such a difference may come from the face that was found, and not from the film or electrode."], "members": [{"member": "Pt(001)", "note": "Its cell has 16 Å², with an electrode strained by up to 1%. Polarised upwards: Its polarisation reversed. It has doubts on the k-mesh.", "r²SCAN+rVV10": -1.05}, {"member": "RuO₂-ended SrRuO₃(001)", "note": "Its cell has 16 Å², with an electrode strained by up to 1%. It has doubts on spin, carriers that may spill into the film in r²SCAN+rVV10 and a band edge that may pin a lower method.", "r²SCAN+rVV10": 0.68}]}, {"quantity": "the downward polarisation in the film's middle, as a share of the bulk's at the same strain, after relaxing from the downward state", "methods_and_checks": ["Each is a shorted, periodic stack at 0 K, relaxed in r²SCAN+rVV10 in VASP from one domain, with interfaces that the learned potential PET-MAD proposed. The other methods are single points on that structure. The electrodes are strained onto the film, by amounts and in cells that can differ between members. An alloy is one ordered arrangement. A stack with an electrode of pure Fe, Co or Ni has collinear spin, and any other has no spin, even if it's magnetic. The barriers' changes on switching also miss our mark. Eight are a mean of 0.7 eV (130%) from measured ones, which is worse than guessing no change. SrRuO₃'s screening length on BaTiO₃ is 2.1 and 3.4 times two measured ones. An electrode twice as thick moved two stacks' changes by 0.05 eV (14 and 10%). Faces of nearly the same energy can have very different barriers, and the search can miss a lower one. Between HfO₂, Hf₀.₅Zr₀.₅O₂ and ZrO₂ on one electrode, beyond the usual shift between those films, 30% of the barriers differed by over 0.25 eV (14% of their mean), and the worst by 2.5 eV, which can reverse the change on switching. So such a difference may come from the face that was found, and not from the film or electrode."], "members": [{"member": "Pt(001)", "note": "Its cell has 16 Å², with an electrode strained by up to 1%. Polarised upwards: Its polarisation reversed. It has doubts on the k-mesh.", "r²SCAN+rVV10": 1.07}, {"member": "RuO₂-ended SrRuO₃(001)", "note": "Its cell has 16 Å², with an electrode strained by up to 1%. It has doubts on spin, carriers that may spill into the film in r²SCAN+rVV10 and a band edge that may pin a lower method.", "r²SCAN+rVV10": 0.64}]}]}